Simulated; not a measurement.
{"material": "amorphous SiO₂/largely crystalline HfO₂ with an oxide layer of 50% Ca and 50% Ga", "family": "dipole layers between amorphous silica and largely crystalline hafnia", "design": {"dopant": "Ca", "codopant": "Ga", "share": 50}, "added_cations_1e14_per_cm2": {"Ca": 3.63, "Ga": 3.63}, "method": "Learned potentials made this structure. NEP89 quenched the two films, and PET-MAD relaxed them, and then, with every mass set to 25 u, melted the middle of the stack at 5000 K, held it at 3200 K for 4.5 ps, cooled it to 1400 K in 9 ps and then to 100 K, and relaxed it. r²SCAN at 500 eV (PAW, Γ point, dipole correction) then relaxed it for up to 12 steps, towards 0.12 eV/Å. Atoms tagged 0 stayed where the potentials put them, and those tagged 2 moved as one body. The undoped stacks' and crystalline oxides' values were calculated beforehand in the DFT code, with the same PAW files. A threshold shift is the vacuum step of a blank, which is the same stack with a layer of HfO₂, less this stack's.", "check_against_measurements": "This method missed its check: for six elements, differences between mean shifts were 0.32 V off, where 0.25 was allowed and predicting no change gives 0.44. That supports a large change's direction, and not its size. The other quantities are unchecked. No measured shift was compared for Ca. No measured shift was compared for Ga.", "limits": "There is no silicon channel, gate metal or fixed charge, and the layer was put at the interface by hand. The potentials have no explicit long-range electrostatics. PET-MAD's energies favour large dipoles more than r²SCAN's do, so it probably exaggerates differences between layers. The slab's free faces can set its gap. The melt's height is fixed by an assumed volume for each oxide, which the added thickness mostly repeats.", "note": "This is one small glass. Its step scatters from glass to glass by 0.6 to 1.2 V, depending on the layer, so only the mean of many is a prediction. A state's shares are as the DFT code divides it among the atoms, and another division would give other shares.", "zero_of_the_shifts": "The blank only adds HfO₂ to HfO₂, which should shift nothing, yet its vacuum step lies 0.26 ± 0.05 V from that of the stack with no layer, for an unknown cause. So the zero of these shifts is unsure by about that much, and those from the blank were mostly more negative than the measured ones.", "threshold_shift_of_all_cells_V": {"mean": -0.454, "standard_error": 0.081, "cells": 127, "mean_from_the_stack_with_no_layer": -0.193}, "r2SCAN": {"vacuum_step_hafnia_less_silica_eV": -0.876, "slab_gap_eV": 3.938, "highest_filled_state_shares": {"Si": 0.0, "O": 0.95, "Hf": 0.05, "Ca": 0.0, "Ga": 0.0}, "lowest_empty_state_shares": {"Si": 0.03, "O": 0.51, "Hf": 0.36, "Ca": 0.01, "Ga": 0.09}, "threshold_shift_V": -1.266, "largest_force_left_eV_per_angstrom": 0.427, "dopants": {"Ca": {"effective_coordination_number": 5.7, "oxygen_bond_angstrom": 2.387, "share_of_its_oxygens_on_Si": 0.41, "share_of_its_oxygens_on_Hf": 0.73}, "Ga": {"effective_coordination_number": 4.56, "oxygen_bond_angstrom": 1.902, "share_of_its_oxygens_on_Si": 0.47, "share_of_its_oxygens_on_Hf": 0.76}}, "Si_O_Si_bridges": 41, "oxygens_on_one_Si": 15, "O_O_bonds": 0}, "structure_from_the_learned_potentials": {"cell_angstrom": [10.5, 10.5, 28.0], "elements": "Si Si O O O Si O Si Si O O Si O O Si O O O O O O Si O O Si Si Si Si O O O Si O O O O Si O Si O O O O O Si O O O Si O O Si O Si O O Si O O O Si O Si O O O O O Si O Si O Hf O Hf O O O O O O O O O Hf Hf Hf Hf O O O O O O O Hf Hf Hf O O O O O Hf Hf O O O O Hf O Hf O O O Hf O Hf Hf O Hf O O Hf O O O O Hf Hf Hf O Hf O O O O O Hf O Hf O O O O O O O Ca Ga Ca Ca O Ga Ga Ca O O O O O Ga", "tags": "110100111011100001001011010000100110001000000011011111000101111100111011111111111121212121222112112221222221222212122122121212212121112121111222111111111111111111", "positions_angstrom": [[8.857, 5.897, 11.415], [5.695, 7.551, 9.356], [6.332, 1.3, 5.051], [4.219, 4.28, 11.521], [5.314, 8.679, 8.259], [4.929, 1.329, 5.905], [8.395, 2.119, 13.752], [7.46, 3.398, 10.224], [0.556, 10.406, 11.359], [9.841, 3.925, 6.778], [5.92, 2.87, 10.157], [8.345, 1.286, 12.33], [1.458, 3.389, 11.349], [1.359, 10.039, 5.298], [8.41, 9.022, 7.246], [3.289, 8.158, 5.478], [5.456, 6.79, 6.275], [4.328, 6.579, 13.765], [3.045, 9.826, 7.491], [9.927, 9.384, 6.816], [4.496, 6.558, 9.859], [8.284, 3.799, 7.24], [3.197, 2.59, 9.631], [8.23, 9.082, 11.553], [10.483, 0.13, 5.943], [8.967, 8.612, 10.227], [7.74, 1.018, 5.826], [6.879, 6.454, 6.969], [4.402, 2.863, 5.985], [0.426, 1.409, 6.813], [1.156, 1.002, 10.339], [3.821, 6.833, 6.257], [3.861, 0.31, 5.215], [3.231, 4.164, 14.463], [8.38, 6.358, 12.867], [8.003, 7.577, 6.64], [0.567, 2.962, 7.205], [3.082, 6.84, 7.736], [1.615, 2.485, 9.958], [7.867, 2.301, 6.812], [8.279, 9.181, 8.838], [9.19, 0.723, 5.072], [6.716, 6.516, 8.588], [3.444, 5.372, 5.631], [4.472, 10.071, 8.264], [1.948, 3.514, 6.63], [8.329, 2.263, 11.008], [4.147, 10.357, 9.805], [2.856, 9.693, 5.861], [8.93, 6.992, 10.219], [7.64, 4.774, 11.128], [3.393, 5.792, 8.944], [6.14, 8.295, 10.69], [0.008, 3.312, 15.9], [8.104, 3.951, 8.832], [0.556, 2.949, 8.823], [3.469, 4.04, 6.58], [10.491, 9.179, 10.457], [7.447, 10.14, 6.608], [0.918, 7.871, 16.877], [2.978, 5.698, 14.014], [1.889, 10.046, 12.265], [1.427, 5.045, 11.312], [9.872, 4.723, 15.384], [3.98, 4.497, 8.086], [5.157, 0.792, 7.439], [2.095, 5.516, 9.902], [3.98, 1.706, 11.896], [4.377, 2.878, 10.797], [7.414, 4.981, 6.544], [6.601, 9.262, 11.99], [6.974, 0.39, 12.321], [7.622, 2.753, 18.209], [1.118, 10.242, 15.487], [8.046, 7.557, 14.559], [3.34, 9.019, 14.93], [10.262, 5.644, 18.126], [6.628, 8.175, 13.255], [5.809, 2.941, 19.315], [4.877, 9.474, 12.536], [7.138, 5.678, 15.15], [9.476, 3.037, 19.21], [2.484, 9.451, 22.94], [6.431, 0.673, 18.199], [2.482, 2.767, 21.414], [0.753, 4.056, 18.888], [5.982, 8.016, 21.42], [7.708, 3.691, 14.932], [4.232, 6.613, 20.934], [2.504, 2.882, 19.357], [9.484, 9.447, 22.945], [7.732, 9.135, 21.127], [2.482, 1.391, 22.887], [7.462, 4.749, 18.075], [4.31, 7.364, 17.249], [4.234, 0.102, 22.512], [1.355, 8.286, 14.946], [9.721, 0.576, 15.543], [2.483, 6.641, 22.89], [0.733, 9.134, 21.124], [0.736, 6.614, 20.933], [10.132, 7.367, 14.636], [0.732, 3.884, 21.122], [5.983, 2.768, 21.415], [7.734, 0.1, 22.513], [2.48, 4.2, 22.941], [7.731, 6.615, 20.934], [6.208, 8.125, 15.658], [4.232, 1.364, 20.931], [7.733, 5.351, 22.513], [0.735, 1.363, 20.929], [9.483, 2.767, 21.414], [9.389, 8.132, 19.31], [5.984, 4.196, 22.944], [1.086, 3.43, 17.064], [4.232, 5.351, 22.515], [7.734, 1.363, 20.93], [8.394, 6.463, 18.864], [0.734, 5.35, 22.512], [9.483, 6.638, 22.887], [2.554, 7.101, 17.875], [4.233, 3.885, 21.126], [3.683, 1.502, 14.991], [9.483, 8.017, 21.418], [4.757, 4.806, 16.951], [4.236, 9.137, 21.123], [9.483, 1.387, 22.883], [9.536, 0.161, 17.413], [2.484, 8.017, 21.417], [4.6, 0.964, 18.73], [0.734, 0.102, 22.51], [6.62, 2.825, 16.368], [6.047, 6.482, 16.865], [5.952, 3.593, 14.026], [5.982, 9.445, 22.949], [0.495, 2.254, 14.804], [9.484, 4.198, 22.942], [2.345, 8.28, 19.338], [4.098, 4.029, 18.721], [8.568, 9.571, 15.049], [4.676, 3.166, 15.546], [5.984, 1.385, 22.882], [7.734, 3.885, 21.124], [5.98, 6.636, 22.89], [2.187, 6.444, 15.224], [9.067, 2.584, 16.393], [3.319, 10.392, 17.677], [10.337, 5.272, 11.376], [2.282, 2.327, 13.352], [3.008, 0.099, 15.894], [7.662, 9.353, 17.473], [5.828, 5.439, 12.501], [9.871, 0.572, 12.299], [3.664, 10.418, 11.542], [10.124, 6.366, 16.346], [0.558, 9.667, 18.801], [4.122, 2.436, 17.479], [2.03, 5.707, 12.67], [2.497, 5.313, 18.734], [6.641, 7.399, 18.584], [8.471, 7.15, 16.792], [4.922, 8.355, 14.177]]}, "structure_after_r2SCAN": {"cell_angstrom": [10.5, 10.5, 28.0], "elements": "Si Si O O O Si O Si Si O O Si O O Si O O O O O O Si O O Si Si Si Si O O O Si O O O O Si O Si O O O O O Si O O O Si O O Si O Si O O Si O O O Si O Si O O O O O Si O Si O Hf O Hf O O O O O O O O O Hf Hf Hf Hf O O O O O O O Hf Hf Hf O O O O O Hf Hf O O O O Hf O Hf O O O Hf O Hf Hf O Hf O O Hf O O O O Hf Hf Hf O Hf O O O O O Hf O Hf O O O O O O O Ca Ga Ca Ca O Ga Ga Ca O O O O O Ga", "tags": "110100111011100001001011010000100110001000000011011111000101111100111011111111111121212121222112112221222221222212122122121212212121112121111222111111111111111111", "positions_angstrom": [[8.866, 5.882, 11.394], [5.709, 7.56, 9.34], [6.332, 1.3, 5.051], [4.17, 4.241, 11.488], [5.314, 8.679, 8.259], [4.929, 1.329, 5.905], [8.524, 2.29, 13.624], [7.453, 3.435, 10.212], [0.591, 10.393, 11.321], [9.841, 3.925, 6.778], [5.926, 2.89, 10.106], [8.419, 1.379, 12.264], [1.48, 3.402, 11.261], [1.359, 10.039, 5.298], [8.41, 9.022, 7.246], [3.289, 8.158, 5.478], [5.456, 6.79, 6.275], [4.216, 7.036, 13.489], [3.045, 9.826, 7.491], [9.927, 9.384, 6.816], [4.517, 6.547, 9.865], [8.284, 3.799, 7.24], [3.219, 2.584, 9.54], [8.293, 9.083, 11.549], [10.483, 0.13, 5.943], [9.0, 8.615, 10.207], [7.74, 1.018, 5.826], [6.879, 6.454, 6.969], [4.402, 2.863, 5.985], [0.426, 1.409, 6.813], [1.306, 0.958, 10.342], [3.821, 6.833, 6.257], [3.861, 0.31, 5.215], [3.531, 4.675, 14.51], [8.47, 6.263, 12.9], [8.003, 7.577, 6.64], [0.567, 2.962, 7.205], [3.082, 6.84, 7.736], [1.65, 2.467, 9.92], [7.867, 2.301, 6.812], [8.279, 9.181, 8.838], [9.19, 0.723, 5.072], [6.716, 6.516, 8.588], [3.444, 5.372, 5.631], [4.472, 10.071, 8.264], [1.948, 3.514, 6.63], [8.387, 2.328, 10.93], [4.153, 10.355, 9.794], [2.856, 9.693, 5.861], [8.948, 6.999, 10.218], [7.6, 4.832, 11.083], [3.4, 5.796, 8.935], [6.194, 8.277, 10.664], [0.322, 3.861, 15.499], [8.104, 3.951, 8.832], [0.556, 2.949, 8.823], [3.469, 4.04, 6.58], [10.516, 9.2, 10.385], [7.447, 10.14, 6.608], [1.167, 8.583, 16.453], [2.991, 6.062, 13.922], [1.881, 9.88, 12.251], [1.41, 5.048, 11.25], [10.2, 5.289, 15.013], [3.98, 4.497, 8.086], [5.157, 0.792, 7.439], [2.088, 5.564, 9.865], [3.975, 1.723, 11.815], [4.388, 2.868, 10.708], [7.414, 4.981, 6.544], [6.644, 9.343, 11.914], [7.07, 0.464, 12.199], [8.121, 3.384, 17.871], [1.237, 10.836, 15.002], [8.298, 7.976, 14.361], [3.511, 9.519, 14.754], [10.891, 6.25, 17.691], [6.687, 8.222, 13.144], [6.324, 3.326, 18.928], [4.982, 9.615, 12.436], [7.339, 6.163, 15.141], [9.959, 3.554, 18.852], [2.928, 9.87, 22.557], [6.189, 0.552, 17.878], [2.926, 3.186, 21.031], [1.234, 4.527, 18.494], [6.425, 8.434, 21.037], [8.0, 4.33, 14.584], [4.676, 7.031, 20.551], [2.9, 3.263, 18.99], [9.928, 9.866, 22.562], [8.176, 9.553, 20.744], [2.925, 1.809, 22.504], [8.005, 5.274, 17.776], [4.352, 7.668, 16.742], [4.678, 0.52, 22.129], [1.546, 8.944, 14.438], [9.835, 1.145, 15.151], [2.926, 7.06, 22.507], [1.176, 9.553, 20.741], [1.179, 7.032, 20.55], [10.348, 7.928, 14.11], [1.176, 4.303, 20.739], [6.426, 3.186, 21.032], [8.177, 0.519, 22.13], [2.924, 4.618, 22.558], [8.175, 7.033, 20.551], [6.439, 8.646, 15.504], [4.675, 1.782, 20.548], [8.177, 5.769, 22.13], [1.179, 1.781, 20.546], [9.927, 3.185, 21.031], [9.847, 8.645, 18.941], [6.428, 4.614, 22.56], [1.429, 3.892, 16.653], [4.676, 5.77, 22.132], [8.178, 1.781, 20.547], [8.882, 7.031, 18.408], [1.177, 5.769, 22.129], [9.927, 7.056, 22.504], [2.611, 7.498, 17.528], [4.677, 4.304, 20.743], [3.995, 1.963, 14.769], [9.927, 8.435, 21.035], [5.215, 5.198, 16.775], [4.68, 9.556, 20.74], [9.926, 1.805, 22.5], [9.633, 0.838, 17.063], [2.928, 8.436, 21.034], [4.581, 1.254, 18.437], [1.177, 0.52, 22.127], [7.01, 3.312, 16.07], [6.205, 7.017, 16.684], [6.234, 4.114, 13.748], [6.426, 9.864, 22.566], [0.714, 2.825, 14.351], [9.927, 4.616, 22.558], [2.738, 8.711, 18.953], [4.546, 4.407, 18.47], [8.747, 10.031, 14.767], [5.062, 3.578, 15.374], [6.428, 1.804, 22.499], [8.177, 4.304, 20.741], [6.424, 7.055, 22.506], [2.101, 6.875, 15.001], [9.388, 3.215, 16.026], [3.035, 10.98, 17.413], [10.323, 5.222, 11.297], [2.683, 2.978, 13.209], [3.083, 0.66, 15.613], [7.893, 9.868, 17.123], [5.684, 5.768, 12.205], [9.927, 0.622, 12.217], [3.656, 10.448, 11.521], [10.633, 6.938, 15.86], [0.919, 10.273, 18.35], [4.494, 2.838, 17.199], [2.051, 5.635, 12.623], [2.956, 5.722, 18.431], [7.019, 7.869, 18.304], [8.937, 7.676, 16.422], [5.049, 8.661, 14.139]]}, "run_times": ["melt and quench of 2 cells with the learned potential PET-MAD, 64 runs (162 atoms): 1,924 to 5,153 s each on 4 vCPUs (AMD EPYC, Intel Xeon).", "r²SCAN relaxation, 127 runs (162 atoms): 104 to 951 s each on 16 vCPUs (AMD EPYC, Intel Xeon).", "HSE06 single point, 4 runs (162 atoms): 453 to 1,264 s each on 16 vCPUs (AMD EPYC, Intel Xeon)."]}